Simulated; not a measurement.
{"step": "cyclo[CH(SiCl2)CHCHCHCH]* → (Cp)* + SiCl2*", "abbreviations": {"Cp": "cyclopentadienyl, C5H5"}, "face": "C54-TiSi₂(111)", "about": "Part of a network of reactions for the thermal atomic layer deposition of TiSi2 on itself. The slab was cut from the crystal at rev-vdW-DF2's lattice (a = 4.805, b = 8.267, c = 8.541 Å), and is 6.9 Å thick, with its lowest 42% of atoms held and Si outermost. In rev-vdW-DF2 it had the lowest surface energy of 26 endings of 9 low-index faces that aren't polar, each in its smallest cell, at chemical potentials midway between those of the film's equilibria with its two neighbouring solids. In rev-vdW-DF2's tests of this slab with Cl, CO and an adatom, a finer k-mesh than the energies' moved an energy of adsorption by up to 0.01 eV (1.1%), a wider cell (where the site was the same) by 0.006 eV (0.5%), and more held layers by 0.04 eV (3.5%), where the percentages are of those energies' mean size. The film is taken to be this form of the crystal, though it may grow in another, or be amorphous.", "method": "Plane-wave PAW DFT in our DFT code. rev-vdW-DF2 made the structures and vibrations, from starts that learned potentials proposed, and r²SCAN+rVV10, optB88-vdW and RPBE are single points on those structures. optB88-vdW is close kin to rev-vdW-DF2, so their agreement shows little, and RPBE has no dispersion, so it binds large fragments too weakly. A star marks what is adsorbed. Each fragment is alone in its cell on a clean face, where a film that grows is crowded and rough. Energies are electronic, with no zero-point energy unless they say so. The slab is Ti24Si48, with its lowest 30 atoms held, in a cell of 1.36 nm² by 25 Å, with a dipole correction. Its k-mesh is 2×2 shifted for structures and 3×3 for energies, which are extrapolated from a Gaussian smearing of 0.2 eV. Each energy had a search for lower electronic states. rev-vdW-DF2's also tested for a magnet, and the other methods have spin only where it found one. Wavenumbers are with the slab held still, so by the reduced mass the stretch of a bond to one of its atoms is too low, by up to about half where that atom is much the lighter. Reactants and products are each at their lowest found, and apart, from runs that aren't among those timed here. Atoms count as bonded within 1.22 times the sum of their covalent radii plus 0.1 Å, and hollows of different stacking aren't told apart.", "search": "The learned potential PET-MAD began 18 scans and 40 guesses with the bonds half made, and refined the lowest, which it also tried at 24 other places. Another learned potential climbed from 32 copies of the lowest tops. DFT tried 4 of the lowest paths, and a lower one may exist. Moves between sites and conformers are taken to be faster than the step. One calculator jumped between all these structures, which is the likely cause of any warning on its trajectory's energy.", "known_errors": ["Against 15 barriers of small molecules on Ru, Rh, Ir and NiAl, derived from measurements (three are those of functionals that match molecular beams, one of them RPBE), the mean absolute error was 0.41 eV (46% of the mean size) in rev-vdW-DF2, 0.50 (55%) in r²SCAN+rVV10, 0.35 (39%) in optB88-vdW and 0.16 (18%) in RPBE. On average rev-vdW-DF2 put the 7 from the gas 0.56 eV (77%) too low, the 5 splittings on the surface 0.29 eV (31%) too low and the 3 recombinations 0.28 eV (22%) too high. In rev-vdW-DF2, 29 differences between them of over 0.2 eV (0.87 on average) were 58% off, and 86% had the right sign. So rev-vdW-DF2 missed our pass mark (0.2 eV and 25%, with differences under 50% off and 85% right in sign). RPBE met it. Trends between faces are barely tested. No measured case had a halogen, a precursor or a large ligand, or was on Mo or a silicide.", "A random 162 steps were searched again on PET-MAD alone, about three times as hard and from another seed. In rev-vdW-DF2 its top was over 0.1 eV lower (about 14% of a typical barrier) in 24, and that much higher in 11. Only 10 of the lower ones were converged saddles that lead to the products, and those were at most 0.5 eV lower.", "As a test of the program alone, VASP made r²SCAN+rVV10 single points on the same structures for 1099 steps of smaller fragments without spin. Its barriers differed from our DFT code's by a mean 0.004 eV (0.6% of their mean size), and by at most 0.03."], "outcome": "The top is a saddle that was converged on DFT's forces, with a negative curvature along its mode. DFT relaxations from its two sides gave the structures before and after it. Those could stop at 0.05 eV/Å, so either may be a shelf and no true minimum.", "top_above_the_reactants_eV": {"rev-vdW-DF2": 0.35, "r²SCAN+rVV10": 0.42, "optB88-vdW": 0.38, "RPBE": 0.49, "range": "0.14 eV, 34% of their mean size (0.07 eV without RPBE)"}, "reaction_energy_eV": {"rev-vdW-DF2": -0.09, "r²SCAN+rVV10": -0.1, "optB88-vdW": -0.11, "RPBE": -0.21, "range": "0.12 eV, 94% of their mean size (0.02 eV without RPBE)", "signs": "agree"}, "rates": {"about": "By transition-state theory, at kT/h over the highest in free energy of the top and the two sides, with no tunnelling, diffusion or count of equivalent paths. Where two fragments meet, a constant is per site, and is to be multiplied by both coverages. The adsorbate's atoms vibrate harmonically on a rigid slab, with imaginary modes and those under 50 cm⁻¹ raised to that, which understates the entropy of what is loosely bound.", "°C": [200, 300, 400], "forward": {"rev-vdW-DF2_zero_point_change_to_the_top_eV": -0.03, "rev-vdW-DF2_prefactor_over_the_top_at_300_°C_per_s": "2.6e+12", "log10_rate_constant_per_s": {"rev-vdW-DF2": [8.9, 9.6, 10.0], "r²SCAN+rVV10": [8.2, 9.0, 9.5], "optB88-vdW": [8.7, 9.3, 9.8], "RPBE": [7.5, 8.4, 9.0], "range": [1.4, 1.2, 1.0], "range_without_RPBE": [0.7, 0.6, 0.5]}}, "backward": {"rev-vdW-DF2_zero_point_change_to_the_top_eV": -0.06, "rev-vdW-DF2_prefactor_over_the_top_at_300_°C_per_s": "2.5e+12", "log10_rate_constant_per_s": {"rev-vdW-DF2": [8.2, 9.0, 9.5], "r²SCAN+rVV10": [7.4, 8.3, 9.0], "optB88-vdW": [7.7, 8.6, 9.2], "RPBE": [5.5, 6.8, 7.6], "range": [2.7, 2.2, 1.9], "range_without_RPBE": [0.8, 0.7, 0.5]}}}, "in_rev-vdW-DF2": {"apart": {"cyclo[CH(SiCl2)CHCHCHCH]*": "Si to 1 Si and 1 Ti", "(Cp)*": "C to 1 Ti (×5)", "SiCl2*": "Si to 2 Si and 1 Ti"}, "along_the_path": {"before": {"eV_against_the_top_on_the_structures_mesh": -0.35, "parting_Si2–C4_Å": 1.97, "bonded": "Si to 1 Si and 1 Ti"}, "top": {"eV_against_the_top_on_the_structures_mesh": 0.0, "parting_Si2–C4_Å": 2.59, "bonded": "Si to 1 Si and 1 Ti; C to 1 Si"}, "after": {"eV_against_the_top_on_the_structures_mesh": -0.04, "parting_Si2–C4_Å": 3.16, "bonded": "Si to 1 Si and 1 Ti; C to 1 Si"}}, "at_the_top": {"bonds_to_the_slab_Å": {"Si2–Ti(s)": [2.51], "Si2–Si(s)": [2.69], "C10–Si(s)": [2.13]}, "own_bonds_Å": {"Cl1–Si2": 2.13, "Si2–Cl3": 2.13, "C4–C6": 1.45, "C6–C8": 1.37, "C8–C10": 1.47, "C4–C12": 1.4, "C10–C12": 1.45}, "bader_charge_e": -0.66, "bader_charges_e": {"Cl1": -0.74, "Si2": 1.22, "Cl3": -0.74, "C4": -0.14, "C6": -0.04, "C8": -0.07, "C10": -0.38, "C12": -0.04}, "work_function_eV": {"clean": 4.68, "with_it": 4.65}, "d_band_centre_of_the_bonded_atoms_when_clean_eV": 1.13, "largest_move_of_a_slab_atom_Å": 0.3, "wavenumbers_cm-1": "107i 39 54 68 108 115 125 131 138 167 193 214 242 434 451 561 579 730 766 790 810 834 883 898 959 988 1033 1055 1098 1218 1288 1362 1395 1478 2934 3108 3117 3123 3146", "structure_Å": "Cl1 0.00 0.00 2.58; Si2 0.55 1.72 1.45; Cl3 2.34 2.21 2.49; C4 -0.75 3.30 3.03; H5 -0.60 2.47 3.71; C6 0.06 4.50 2.99; H7 1.02 4.63 3.48; C8 -0.58 5.43 2.20; H9 -0.23 6.44 1.98; C10 -1.82 4.84 1.68; H11 -2.73 5.46 1.60; C12 -1.91 3.53 2.30; H13 -2.75 2.85 2.17; Ti(s) -0.14 2.20 -0.91; Si(s) 1.77 0.61 -0.69; Si(s) -1.39 4.43 -0.36"}}, "notes_on_the_results": {"doubts": ["(Cp)* moves an atom of the slab by 1.39 Å, so it doesn't simply lie on the face as that was cut."]}, "run_times": ["a search for a fragment's poses with the learned potential PET-MAD (85 atoms): 724 s on 16 vCPUs (AMD EPYC).", "a search for a step's saddles with the learned potential PET-MAD (85 atoms): 548 s on 16 vCPUs (AMD EPYC).", "rev-vdW-DF2 search for a saddle and its ends in our DFT code, with the learned potential PET-MAD choosing the steps, 2 runs (85 atoms): 319 to 568 s each on 16 vCPUs (AMD EPYC).", "rev-vdW-DF2 relaxation of a slab in our DFT code (72 atoms): 25 s on 16 vCPUs (AMD EPYC).", "rev-vdW-DF2 single point on a slab in our DFT code, with a search for lower electronic states, 3 runs (72 to 85 atoms): 14 to 272 s each on 16 vCPUs (AMD EPYC).", "r²SCAN+rVV10 single point on a slab in our DFT code, with a search for lower electronic states, 2 runs (72 to 85 atoms): 85 to 250 s each on 16 vCPUs (AMD EPYC, Intel Xeon).", "optB88-vdW single point on a slab in our DFT code, with a search for lower electronic states, 2 runs (72 to 85 atoms): 27 to 43 s each on 16 vCPUs (AMD EPYC).", "RPBE single point on a slab in our DFT code, with a search for lower electronic states, 2 runs (72 to 85 atoms): 19 to 43 s each on 16 vCPUs (AMD EPYC).", "searches for saddles and their ends with a learned potential, and not DFT (85 atoms): 26 s on one shared H100.", "rev-vdW-DF2 force constants of an adsorbate by finite differences in our DFT code, 3 runs (85 atoms): 284 to 436 s each on 16 vCPUs (AMD EPYC)."]}